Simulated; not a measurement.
{"formula": "AcCdSi", "space_group": "Imma", "property": "Bader charges", "method": {"name": "r²SCAN, with Bader's analysis of the density", "program": "our DFT code", "known_error": "In our tests on over 100 crystals, our DFT code's and VASP's mean charges of an element differed by 0.01 e in the median, and by about 0.3 e at most, in perchlorates, where our DFT code's match a calculation with all the electrons."}, "notes": ["A Bader charge is not an oxidation state: in a salt it's usually smaller, and in an alloy it also counts how the atoms share the space.", "Our own script averages the atoms' charges, and gives any maximum of the density on a bond between two like atoms of a non-metal or metalloid to those atoms.", "Electrons between the atoms, as in an electride, count as an atom's unless the density has a maximum there.", "The values leave out spin–orbit coupling."], "structure": {"cell": {"a": 4.053, "b": 4.923, "c": 16.015}, "sites": [["Ac", "4e", 0, 0.25, 0.1421], ["Cd", "4e", 0, 0.25, 0.5404], ["Si", "4e", 0, 0.25, 0.7082]], "relaxed_in": "r²SCAN", "starting_structure": "a calculated one from the Alexandria database"}, "values": {"mean_charges_e": {"Ac": 1.5, "Cd": -0.55, "Si": -0.95}, "mean_basin_volumes_Å3": {"Ac": 27.7, "Cd": 27.9, "Si": 24.3}}, "ground_state": {"method": "r²SCAN", "program": "our DFT code", "energy_above_hull_meV_per_atom": 0, "magnetic_order": "none"}, "run_times": {"this_property": ["Our DFT code, r²SCAN single point with Bader charges (6 atoms, 576 k-points): 31 s on 4 vCPUs (Intel Xeon)."]}}